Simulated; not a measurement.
{"formula": "Fe12P5", "space_group": "R32", "property": "magnetic moments under pressure", "method": {"name": "r²SCAN, from cells of slightly less and more volume with the shape and atoms relaxed, at 0 K", "program": "dft", "known_error": "In our tests of r²SCAN on three strongly magnetic metals, the net moment's fall with pressure was within 12% of the measured one in two of them, but three times too small in YFe₂, and in 29 crystals whose d ln m/d ln V was 1 or more, another meta-GGA found no magnetic order in half, and typically differed by a factor of two in the rest."}, "notes": ["The remaining notes are on the crystal's structure and ground state.", "r²SCAN puts the magnetic metals Cr, Fe and Co too low in energy beside many of their compounds, so one that has been made can seem unstable, most of all where that element is among its competing phases.", "r²SCAN can give a metal moments that are too large, or that the real one lacks, and can choose the wrong order."], "caution": "The crystal's structure or ground state is in some doubt; see the notes after the results.", "structure": {"cell": {"a": 6.513, "c": 15.558}, "sites": [["Fe", "3a", 0, 0, 0], ["Fe", "6c", 0, 0, 0.3784], ["Fe", "9e", 0.2435, 0, 0.5], ["Fe", "18f", 0.033, 0.7691, 0.753], ["P", "6c", 0, 0, 0.1429], ["P", "9d", 0.3477, 0, 0]], "relaxed_in": "r²SCAN", "starting_structure": "a guess, made by putting other elements into another crystal's structure, and relaxing or resizing it with learned potentials"}, "values": {"log_moment_slope_with_log_volume": 1.18, "hydrostatic_bulk_modulus_GPa": 175}, "ground_state": {"method": "r²SCAN", "program": "dft", "energy_above_hull_meV_per_atom": 41, "magnetic_order": "ferrimagnetic"}, "notes_on_the_results": {"notes": ["With 2% less and more volume (steps of 0.02 in ln V), and the shape and atoms relaxed, in the same magnetic order, the pressure changes by +3.75 and −3.24 GPa, which is a bulk modulus of 175 GPa. Each 1% of volume changes a by 0.34% and c by 0.33%.", "The integral of the spin density's size, which is 1.66 μB per atom, changes by −2.06% when squeezed and by +2.64% when stretched, so d ln m/d ln V is 1.18. The net moment changes by −0.297 and +0.288 μB per formula unit.", "The remaining notes are on the crystal's structure and ground state.", "Learned potentials relaxed some other structures of this formula and put them higher, and DFT didn't calculate them, so one may still be lower."]}, "run_times": {"this_property": ["r²SCAN relaxation in a fixed cell, 7 runs (17 atoms, 8×8×8 k-mesh, spin-polarised): from 41 s (3 steps) to 69 s (4 steps) on 16 vCPUs (AMD EPYC), summing to 6.1 min."]}}